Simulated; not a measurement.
{"formula": "Mg2RuIrSn4", "space_group": "Amm2", "property": "Mössbauer parameters", "of": {"nucleus": "119Sn"}, "method": {"name": "r²SCAN", "program": "dft", "known_error": "In our tests its isomer shifts missed 27 measured ones by 0.12 mm/s on average, and its splittings were typically a quarter off, and too large for tin(II)."}, "notes": ["The parameters are for atoms at rest. Velocities are for the γ ray of 23.87 keV. The splitting has the sign of eQVzz, for the excited level's tabulated quadrupole moment Q of −132 mb (Stone, IAEA, INDC(NDS)-0833, 2021). A site's number counts its element's sites in the structure's order.", "The isomer shift is against CaSnO₃ or SnO₂, from the density at the nucleus by a straight line that is fitted to the measured shifts of 27 sites. How well it ranks similar crystals hasn't been tested.", "Spin–orbit coupling is left out, which can move the gradients at and beside Ir and Sn. In our tests it moved some heavy elements' by next to nothing, and Bi's in Bi₂Se₃ by over half."], "values": {"sites": {"Sn1": {"isomer_shift_mm_per_s": 1.77, "quadrupole_splitting_mm_per_s": -1.18, "Vzz_1e21_V_per_m2": 14.3, "asymmetry": 0.09, "Vzz_axis": "at 77° to its shortest bond (to Ru)"}, "Sn2": {"isomer_shift_mm_per_s": 1.74, "quadrupole_splitting_mm_per_s": -1.19, "Vzz_1e21_V_per_m2": 13.8, "asymmetry": 0.51, "Vzz_axis": "towards a neighbouring Sn"}}, "mean_isomer_shift_mm_per_s": 1.75}, "structure": {"cell": {"a": 8.154, "b": 4.051, "c": 9.87}, "sites": [["Mg", "2a", 0, 0, 0], ["Mg", "2b", 0.5, 0, 0.1322], ["Ru", "2a", 0, 0, 0.2835], ["Ir", "2b", 0.5, 0, 0.8472], ["Sn", "4c", 0.202, 0, 0.7073], ["Sn", "4c", 0.2946, 0, 0.4202]], "relaxed_in": "r²SCAN", "starting_structure": "a calculated one from the Open Quantum Materials Database"}, "ground_state": {"method": "r²SCAN", "program": "dft", "energy_above_hull_meV_per_atom": 31, "magnetic_order": "none"}, "notes_on_the_results": {"notes": ["By Löwdin's projections, Sn1's valence shell holds 1.42 s and 2.95 p electrons, of which the p orbital along the axis of Vzz holds 0.87 electrons, and the two across it 1.04 each on average; Sn2's valence shell holds 1.43 s and 2.96 p electrons, of which the p orbital along the axis of Vzz holds 0.88 electrons, and the two across it 1.04 each on average. These counts move charge from anions to cations, so they compare only between sites with like neighbours, and to about 0.03 electron. In our tests an imbalance of under 0.2 electron followed the gradient poorly. In a few test crystals an s electron was worth about +3.6 mm/s of shift, and a p electron −0.4."]}, "run_times": {"this_property": ["r²SCAN single point with electric field gradients, 2 runs (8 atoms): 14 s (1,152 k-points) and 29 s (2,520 k-points) on 16 vCPUs (AMD EPYC).", "r²SCAN single point (8 atoms, 576 k-points): 32 s on 4 vCPUs (AMD EPYC).", "Together these used 14 vCPU-minutes."]}}